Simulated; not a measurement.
{"property": "hyperfine couplings of a paramagnetic defect, as ESR and ENDOR would see them", "host": "zinc-blende GaAs", "formula": "GaAs", "defect": "S on a site of As next to a vacancy of Ga", "symbol": "S_As–v_Ga", "charge": 0, "spin_S": "1", "method": "Every coupling is calculated by DFT, and not measured, in the plane-wave PAW program VASP 6.6.1 (a patched build), with the tensors as in Szász, Hornos, Marsman and Gali (Phys. Rev. B 88, 075202). Each is under its method's name: the screened hybrid HSE06; DD-PBE0, an unscreened hybrid with a share of 1/ε∞ = 0.086 of exact exchange (with ε∞ from r²SCAN in our DFT code); the meta-GGA r²SCAN; or the GGA PBEsol. With less exact exchange a trapped carrier tends to spread further. The cell has 216 sites, on r²SCAN's lattice from our DFT code, with one mean-value k-point, a cutoff of 280 eV and the PAW files As_GW, Ga_GW and S_GW. The starting structure and the spin came from an earlier search over sites, shapes and spins, in r²SCAN and HSE06 in our DFT code. HSE06 relaxed it at that spin, aiming at forces under 0.05 eV/Å. Each method was then made self-consistent at that one structure and spin, from HSE06's orbitals. To show the one k-point's error, which is probably smaller in the hybrids, PBEsol was also run on a 2×2×2 Monkhorst–Pack mesh. It leaves out the frozen core's polarisation at As, Ga and S. No quadrupole coupling is given for Ga, as the field gradient there depends too much on the PAW file or on spin–orbit coupling. No zero-field splitting is given, since this method can't give one for spins on heavier atoms or on separate anions. The calculation is scalar-relativistic, with no spin–orbit coupling, and so has no g shift and no orbital term. It has no vibrations either. Nuclear spins, moments and abundances are from EasySpin's table, after Stone (IAEA INDC(NDS)-0658 and 0650).", "lab_check": "For nuclei other than transition-metal guests' own, the method passed its check against 73 measured couplings of 45 centres: HSE06's median error in a coupling's size was 7%, with 65 within 30%. DD-PBE0's was 7%, r²SCAN's 10% and PBEsol's 19%. HSE06's median error in 16 measured quadrupole couplings' sizes was 8%, and 58 of 71 centres had the point group of their source's model. Signs weren't checked, and many of the measured values were read from abstracts or from others' tables. Another 8 measured centres have no finished calculation.", "known_error": "In tests in HSE06 on a few centres, the largest coupling of the atom with the most spin changed by up to 7% in a cell twice as large (5 centres, in SiC, AlN, Si₃N₄ and HfO₂), by up to 3% with a higher cutoff and finer grids (9 centres), and by under 1% when relaxed further (10). In the first two of those tests, weaker couplings changed by up to 11% and 6%. All of those were at the Γ point. For five more centres in smaller cells of InGaZnO₄, In₂O₃ and ZnO, three of them at a mean-value point, the higher cutoff and finer grids changed none by over 4%. In narrower gaps the spin reaches further, and the errors are larger: for Se⁺ in Si, in PBEsol, 512 sites on a mesh changed the nearest Si's coupling by about 20%, and a weaker one by over a factor of two. Each PAW file was tested on a few small radicals or free ions, against all-electron X2C in PySCF in the same functional, with the coupling's operator by our own code. Each isotope below has VASP's error in a for the worst test with s-like spin, and for the worst with pure p or d spin, whose a comes from polarisation alone, where there was such a test. Those errors are percentages of the all-electron HSE06 value, and a positive one lies on the side away from zero. With p or d spin, much of r²SCAN's and PBEsol's difference from HSE06 in a is this error in the core's treatment, so b and the atoms' spins compare the functionals more fairly. The field gradients weren't tested in that way. Quadrupole couplings of B, Zn, Ga, Ge and In may be somewhat off. Searching 61 defects again, with three times the random moves, found a lower state at 7 of their 183 stable charges (4%).", "definitions": "Couplings are for H = S·A·I, with the state's whole spin S, and include the sign of the isotope's magnetic moment. The isotropic part a is the contact term. The axial part b is half of the dipolar principal value of largest size, so an axial tensor has a + 2b along its axis and a − b across it. At g = 2, 28.0 MHz splits a line by 1 mT. Vzz is the electric field gradient's principal value of largest size, and η is |Vxx − Vyy|/|Vzz|. In the methods other than HSE06, b and Vzz are from the principal values whose axes lie nearest to HSE06's. An atom's spin is the net spin, in electrons, of all the space that is nearer to it than to any other atom, so a vacancy's is shared among its neighbours. The parts by angular momentum are those within its PAW sphere, which misses much of a diffuse orbital and can take in some of a neighbour's. Places are in Å from the defect's middle. They and the axes are in the Cartesian frame of the primitive cell below. A small v is a vacancy.", "notes": ["Another state, with Sz = 0, was relaxed too, and in HSE06 lies 0.01 eV above this one, which is too close to tell which is the ground state. That one has opposed spins, and so is a mixture of spin states, whose own energies usually lie further apart.", "In PBEsol on the mesh a level is partly filled, or a filled one lies above an empty one, so there the state isn't a gapped ground state at this spin."], "structure_in_HSE06": {"in_words": "One S lies on a 4-fold site of As, with 3 Ga at 2.37 Å. A 4-fold site of Ga is empty, 2.56 Å from the S.", "atoms_as_element_x_y_z_spin": ["S -0.73 -0.74 0.74 0.01", "As -0.46 2.02 -2.02 0.29", "As 2.08 2.12 0.54 0.45", "As 2.09 -0.55 -2.12 0.45", "Ga 0.66 -2.09 2.10 0.00", "Ga -2.09 -2.09 -0.66 0.00", "Ga -2.09 0.66 2.09 0.00"]}, "spin_on_all_atoms_by_element": {"HSE06": {"As": 1.7, "Ga": 0.29, "S": 0.01}, "DD-PBE0": {"As": 1.66, "Ga": 0.32, "S": 0.01}, "r²SCAN": {"As": 1.7, "Ga": 0.29, "S": 0.01}, "PBEsol": {"As": 1.63, "Ga": 0.36, "S": 0.01}, "PBEsol on the mesh": {"As": 1.63, "Ga": 0.36, "S": 0.01}}, "isotopes": {"³³S": {"I": "3/2", "γ/2π_MHz/T": 3.272, "Q_barn": -0.0678, "natural_abundance_percent": 0.76, "tests_on_radicals": {"with s-like spin": {"all_electron_a_in_HSE06_MHz": 230, "VASP's_error_percent": {"HSE06": 1, "r²SCAN": -3, "PBEsol": 3}}, "with pure p spin": {"all_electron_a_in_HSE06_MHz": 34.3, "VASP's_error_percent": {"HSE06": -1, "r²SCAN": -18, "PBEsol": 18}}, "VASP's_error_in_b_in_HSE06_percent": 0}}, "⁷⁵As": {"I": "3/2", "γ/2π_MHz/T": 7.315, "Q_barn": 0.314, "natural_abundance_percent": 100.0, "tests_on_radicals": {"with s-like spin": {"all_electron_a_in_HSE06_MHz": 1127, "VASP's_error_percent": {"HSE06": 2, "r²SCAN": -3, "PBEsol": 3}}, "with pure p spin": {"all_electron_a_in_HSE06_MHz": -25.0, "VASP's_error_percent": {"HSE06": 43, "r²SCAN": 218, "PBEsol": -30}}, "VASP's_error_in_b_in_HSE06_percent": 1}}, "⁶⁹Ga": {"I": "3/2", "γ/2π_MHz/T": 10.248, "Q_barn": 0.171, "natural_abundance_percent": 60.108, "tests_on_radicals": {"with s-like spin": {"all_electron_a_in_HSE06_MHz": 1783, "VASP's_error_percent": {"HSE06": 1, "r²SCAN": -4, "PBEsol": 1}}, "with pure p spin": {"all_electron_a_in_HSE06_MHz": -310, "VASP's_error_percent": {"HSE06": 6, "r²SCAN": 39, "PBEsol": 2}}, "VASP's_error_in_b_in_HSE06_percent": 3}}}, "about_the_shells": "No symmetry was imposed on the runs. The approximate point group has those of the crystal's operations that keep the nearby atoms within 0.07 Å (0.2 Å in a flexible network, if its bonds match), and the main spins and their couplings within 15%, in HSE06 or on a mesh if one was run. Spins and tensors are averaged over it, since the supercell and its k-point often have less symmetry than the defect. Where they split like nuclei by more than that, the group found is too low. A shell is the nuclei of one element that lie about as far from the defect's middle and whose principal values match within about 5% of the largest, by symmetry or by chance. Its values are their mean, and its place, neighbours and axis are those of one of them. Only the defect's own atoms, those with the most spin and the most strongly coupled are given, and none that lies nearly as close to the defect's image in the next cell. The values are for one frozen structure, whose spin can be gathered on fewer atoms than ESR finds. A real centre that hops or tunnels between like distortions shows their average, and one on another of the host's sites may differ.", "approximate_point_group": "Cs", "shells": [{"nucleus": "³³S", "count": 1, "role": "the defect's own", "place_Å": "-0.73 -0.74 0.74", "from_the_nearest_atom_with_the_most_spin_Å": 4.01, "neighbours": "3 Ga at 2.37 Å", "spin_on_each_atom": {"HSE06": 0.009, "DD-PBE0": 0.012, "r²SCAN": 0.012, "PBEsol": 0.015, "PBEsol on the mesh": 0.012}, "spin_in_its_sphere_in_HSE06": {"p": 0.005}, "isotropic_a_MHz": {"HSE06": -0.71, "DD-PBE0": -0.32, "r²SCAN": 0.21, "PBEsol": 0.01, "PBEsol on the mesh": -0.17}, "axial_b_MHz": {"HSE06": -0.18, "DD-PBE0": -0.27, "r²SCAN": -0.26, "PBEsol": -0.37, "PBEsol on the mesh": -0.05}, "principal_values_in_HSE06_MHz": [-1.07, -0.66, -0.4], "axis_of_b_in_HSE06": "0.33 -0.67 0.67", "quadrupole_coupling_eQVzz/h_MHz": {"HSE06": 19.3, "DD-PBE0": 19.0, "r²SCAN": 18.7, "PBEsol": 18.5, "PBEsol on the mesh": 18.4}, "η_in_HSE06": 0.04}, {"nucleus": "⁷⁵As", "count": 1, "place_Å": "-0.46 2.02 -2.02", "from_the_nearest_atom_with_the_most_spin_Å": 3.61, "neighbours": "3 Ga at 2.44 to 2.47 Å", "spin_on_each_atom": {"HSE06": 0.293, "DD-PBE0": 0.242, "r²SCAN": 0.253, "PBEsol": 0.162, "PBEsol on the mesh": 0.207}, "spin_in_its_sphere_in_HSE06": {"s": 0.025, "p": 0.144, "d": 0.001}, "isotropic_a_MHz": {"HSE06": 267, "DD-PBE0": 207, "r²SCAN": 234, "PBEsol": 139, "PBEsol on the mesh": 165}, "axial_b_MHz": {"HSE06": 46.3, "DD-PBE0": 36.5, "r²SCAN": 39.4, "PBEsol": 22.1, "PBEsol on the mesh": 29.9}, "principal_values_in_HSE06_MHz": [360, 222, 220], "axis_of_b_in_HSE06": "0.66 -0.53 0.53", "quadrupole_coupling_eQVzz/h_MHz": {"HSE06": 54.7, "DD-PBE0": 43.5, "r²SCAN": 42.2, "PBEsol": 28.7, "PBEsol on the mesh": 21.6}, "η_in_HSE06": 0.49}, {"nucleus": "⁷⁵As", "count": 2, "role": "the one with the most spin in HSE06", "place_Å": "2.08 2.12 0.54", "neighbours": "3 Ga at 2.44 to 2.46 Å", "spin_on_each_atom": {"HSE06": 0.449, "DD-PBE0": 0.373, "r²SCAN": 0.394, "PBEsol": 0.294, "PBEsol on the mesh": 0.291}, "spin_in_its_sphere_in_HSE06": {"s": 0.021, "p": 0.224}, "isotropic_a_MHz": {"HSE06": 199, "DD-PBE0": 154, "r²SCAN": 178, "PBEsol": 133, "PBEsol on the mesh": 137}, "axial_b_MHz": {"HSE06": 72.8, "DD-PBE0": 59.4, "r²SCAN": 64.0, "PBEsol": 45.4, "PBEsol on the mesh": 44.4}, "principal_values_in_HSE06_MHz": [344, 128, 124], "axis_of_b_in_HSE06": "0.57 0.57 0.60", "quadrupole_coupling_eQVzz/h_MHz": {"HSE06": 80.8, "DD-PBE0": 51.6, "r²SCAN": 54.7, "PBEsol": 23.9, "PBEsol on the mesh": 29.7}, "η_in_HSE06": 0.25}, {"nucleus": "⁷⁵As", "count": 2, "place_Å": "4.96 2.15 3.48", "from_the_nearest_atom_with_the_most_spin_Å": 4.11, "neighbours": "4 Ga at 2.45 to 2.48 Å", "spin_on_each_atom": {"HSE06": 0.042, "DD-PBE0": 0.042, "r²SCAN": 0.043, "PBEsol": 0.038, "PBEsol on the mesh": 0.039}, "spin_in_its_sphere_in_HSE06": {"s": 0.002, "p": 0.023}, "isotropic_a_MHz": {"HSE06": 14.0, "DD-PBE0": 11.0, "r²SCAN": 15.5, "PBEsol": 10.3, "PBEsol on the mesh": 8.94}, "axial_b_MHz": {"HSE06": 8.1, "DD-PBE0": 7.89, "r²SCAN": 8.26, "PBEsol": 6.75, "PBEsol on the mesh": 6.82}, "principal_values_in_HSE06_MHz": [30.2, 6.2, 5.63], "axis_of_b_in_HSE06": "0.62 0.47 0.63", "quadrupole_coupling_eQVzz/h_MHz": {"HSE06": 16.3, "DD-PBE0": 14.0, "r²SCAN": 14.4, "PBEsol": 10.6, "PBEsol on the mesh": 11.6}, "η_in_HSE06": 0.42}, {"nucleus": "⁶⁹Ga", "count": 2, "place_Å": "3.55 3.57 -0.76", "from_the_nearest_atom_with_the_most_spin_Å": 2.44, "neighbours": "4 As at 2.44 to 2.47 Å", "spin_on_each_atom": {"HSE06": 0.012, "DD-PBE0": 0.013, "r²SCAN": 0.01, "PBEsol": 0.014, "PBEsol on the mesh": 0.012}, "spin_in_its_sphere_in_HSE06": {"s": -0.003, "p": 0.003, "d": 0.007}, "isotropic_a_MHz": {"HSE06": -25.1, "DD-PBE0": -18.2, "r²SCAN": -19.6, "PBEsol": -10.5, "PBEsol on the mesh": -9.66}, "axial_b_MHz": {"HSE06": 1.87, "DD-PBE0": 1.86, "r²SCAN": 1.74, "PBEsol": 1.71, "PBEsol on the mesh": 1.25}, "principal_values_in_HSE06_MHz": [-27.7, -26.2, -21.3], "axis_of_b_in_HSE06": "0.63 0.66 -0.41"}, {"nucleus": "⁷⁵As", "count": 2, "place_Å": "2.15 -3.49 -4.97", "from_the_nearest_atom_with_the_most_spin_Å": 4.09, "neighbours": "4 Ga at 2.45 to 2.48 Å", "spin_on_each_atom": {"HSE06": 0.044, "DD-PBE0": 0.046, "r²SCAN": 0.046, "PBEsol": 0.045, "PBEsol on the mesh": 0.039}, "spin_in_its_sphere_in_HSE06": {"s": 0.001, "p": 0.026}, "isotropic_a_MHz": {"HSE06": 8.41, "DD-PBE0": 6.07, "r²SCAN": 11.0, "PBEsol": 7.31, "PBEsol on the mesh": 8.89}, "axial_b_MHz": {"HSE06": 8.93, "DD-PBE0": 8.94, "r²SCAN": 9.17, "PBEsol": 8.1, "PBEsol on the mesh": 6.78}, "principal_values_in_HSE06_MHz": [26.3, -0.79, -0.26], "axis_of_b_in_HSE06": "-0.34 0.65 0.68", "quadrupole_coupling_eQVzz/h_MHz": {"HSE06": 16.0, "DD-PBE0": 14.0, "r²SCAN": 14.3, "PBEsol": 10.1, "PBEsol on the mesh": 9.81}, "η_in_HSE06": 0.43}, {"nucleus": "⁶⁹Ga", "count": 2, "place_Å": "-2.00 3.50 -0.77", "from_the_nearest_atom_with_the_most_spin_Å": 4.5, "neighbours": "4 As at 2.46 to 2.48 Å", "spin_on_each_atom": {"HSE06": 0.034, "DD-PBE0": 0.033, "r²SCAN": 0.032, "PBEsol": 0.028, "PBEsol on the mesh": 0.027}, "spin_in_its_sphere_in_HSE06": {"s": 0.002, "p": 0.021, "d": 0.005}, "isotropic_a_MHz": {"HSE06": 15.2, "DD-PBE0": 15.7, "r²SCAN": 15.4, "PBEsol": 17.1, "PBEsol on the mesh": 16.3}, "axial_b_MHz": {"HSE06": 5.04, "DD-PBE0": 4.73, "r²SCAN": 4.9, "PBEsol": 3.78, "PBEsol on the mesh": 3.58}, "principal_values_in_HSE06_MHz": [25.3, 10.7, 9.64], "axis_of_b_in_HSE06": "-0.56 0.51 0.65"}, {"nucleus": "⁷⁵As", "count": 2, "place_Å": "4.98 -0.67 -4.99", "from_the_nearest_atom_with_the_most_spin_Å": 4.07, "neighbours": "4 Ga at 2.45 to 2.47 Å", "spin_on_each_atom": {"HSE06": 0.039, "DD-PBE0": 0.041, "r²SCAN": 0.042, "PBEsol": 0.04, "PBEsol on the mesh": 0.036}, "spin_in_its_sphere_in_HSE06": {"s": 0.001, "p": 0.023}, "isotropic_a_MHz": {"HSE06": 7.49, "DD-PBE0": 5.44, "r²SCAN": 9.65, "PBEsol": 6.32, "PBEsol on the mesh": 7.0}, "axial_b_MHz": {"HSE06": 7.81, "DD-PBE0": 8.09, "r²SCAN": 8.27, "PBEsol": 7.34, "PBEsol on the mesh": 6.37}, "principal_values_in_HSE06_MHz": [23.1, -0.47, -0.17], "axis_of_b_in_HSE06": "-0.62 0.38 0.69", "quadrupole_coupling_eQVzz/h_MHz": {"HSE06": 10.1, "DD-PBE0": 9.39, "r²SCAN": 9.55, "PBEsol": 6.97, "PBEsol on the mesh": 5.72}, "η_in_HSE06": 0.81}], "agreement_between_methods": {"about": "Each is against HSE06. The overlap is 1 − Σ|s − s′|/Σ(|s| + |s′|) over all atoms, and is 1 where their spins are the same. The counts and the mean are over the shells above that have a principal value of 5 MHz or more in HSE06, and the mean is of the changes' sizes, in the principal value whose axis lies nearest to that of HSE06's largest.", "DD-PBE0": {"overlap_of_the_atoms'_spins": 0.89, "shells_with_the_same_sign_of_a": "7 of 7", "same_strongest_shell": true, "mean_change_in_the_largest_principal_value_percent": 14}, "r²SCAN": {"overlap_of_the_atoms'_spins": 0.91, "shells_with_the_same_sign_of_a": "7 of 7", "same_strongest_shell": true, "mean_change_in_the_largest_principal_value_percent": 11}, "PBEsol": {"overlap_of_the_atoms'_spins": 0.75, "shells_with_the_same_sign_of_a": "7 of 7", "same_strongest_shell": false, "mean_change_in_the_largest_principal_value_percent": 26}}, "host_crystal": {"space_group": "F-43m", "primitive_cell_Å": ["2.8340 -2.8341 0.0000", "-2.8340 0.0000 -2.8340", "2.8340 2.8341 0.0000"], "supercell_matrix": [[3, 6, 3], [3, 0, 3], [3, 0, -3]], "nearest_image_Å": 17}, "run_times": ["a rough start in PBEsol or PBEsol+U, an HSE06 relaxation, and the couplings in HSE06 and then in the three other methods, and in PBEsol on a mesh, in VASP (215 atoms): 8,322 s on 32 vCPUs (AMD EPYC).", "a rough start in PBEsol or PBEsol+U and an HSE06 relaxation of the other state, in VASP (215 atoms): 5,137 s on 32 vCPUs (AMD EPYC)."]}